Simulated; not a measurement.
{"material": "GaN with Zn on 8.33% of the cation sites and Si on 8.33% of the cation sites, as a (0001) film at -2% biaxial strain", "wanted": "its permittivity, stiffness and piezoelectric constants", "series": ["GaN with 4 X on cation sites and 4 Si on cation sites, in a cell of 48 formula units, as a film at -2% strain: the element X changes", "GaN with 4 Zn on cation sites and 4 X on cation sites, in a cell of 48 formula units, as a film at -2% strain: the element X changes", "GaN with 4 Zn on cation sites and 4 Si on cation sites, in a cell of 48 formula units, as a film: the strain changes", "GaN with n Zn on cation sites and n Si on cation sites, in a cell of 48 formula units, as a film at -2% strain: the number n changes"], "method": "Plane-wave PAW DFT in our DFT code, at 0 K, in a neutral periodic cell of 48 formula units, Ga40Zn4Si4N48, with a smooth cutoff centred at 570 eV (510 in HSE06). Structures were searched with the learned potential PET-MAD, and relaxed on the forces of r²SCAN+rVV10. The cations are in one fixed quasi-random arrangement. The film is a bulk cell with no surfaces, whose plane is held at this strain from the same composition's stress-free wurtzite phase (positive is tensile). Its height is free. Values in r²SCAN, PBEsol and LDA are each relaxed again in that functional, on its own lattice. Gaps are between the last filled and the first empty level on four k-points that include Γ, after a search for lower electronic states, and HSE06's are on the r²SCAN+rVV10 structures. Optical permittivities and Born charges are by perturbation theory, on k-points that our DFT code refines. The ions' harmonic response, the stiffness and the Berry phases are by finite differences on a shifted 2×2×2 k-mesh.", "definitions": "Permittivities are relative and at fixed strain, stiffnesses are at fixed field, and piezoelectric constants are the proper ones. All are those of one domain, with no part from moving walls, hopping defects or a change of phase. Axis 3 is c, from a cation to the anion that it bonds along c, and the tensors are averaged about it. d33f = e33/C33 and e31f = e31 − e33·C13/C33 are a clamped film's, kt² = e33²/(e33² + ε₀·ε33·C33), and the sound speed is the longitudinal one at open circuit. Stiffnesses are the slopes of the stress in the strained state, and C13 is that of σ3. The effective polar frequency is that at which one vibration with all the Born charges' strength would give the ions' part of the permittivity. The shifts are means along axis 3, for a field or a strain along it, and linearity is tested only there. Coordinations are Hoppe's effective ones.", "known_errors": ["Mean errors of r²SCAN+rVV10 against measurements at room temperature, with marks that were set beforehand: undoped wurtzites' stiffness, 5% on 15 values (mark 10%); undoped wurtzites' piezoelectric constants, 17% on 6 values (mark 20%); undoped wurtzites' static permittivity, 8% on 5 values (mark 15%); d33 in wurtzite alloys other than AlScN, 57% on 4 values (mark 30%), which misses; their gain in d33, 37% on 6 changes with doping (mark 50%); wurtzites' optical permittivity, 12% on 11 values (mark 10%) and 37% on 5 changes with doping (mark 50%), which misses.", "For GaN alone, the sizes were off by these amounts: static permittivity +0 to +1% (2 values); stiffness −2 to +5% (5 values); optical permittivity +1% (1 value).", "Most alloys' measured values are films' or resonators', and laboratories differ by up to about half, so that error may not all be the method's. Strained films, GaN's piezoelectric constants and hosts other than AlN, GaN and ZnO weren't checked against measurements.", "Against denser k-meshes, in three alloys, the semilocal permittivities, stiffnesses and e33 moved by 0.2% at most, and the shears' e by under 2%.", "In 8 polar cells VASP, along our DFT code's patterns of shifts, differed on average by 12.6% in the ions' part of ε33, 1.2% in e33 and 0.3% in C33.", "In 12 nitride alloys, the standard deviation between two or three quasi-random arrangements was 0 to 8% in e33, 1 to 12% in d33f and 0 to 5% in ε33."], "phases": {"wurtzite": {"static_permittivity_33": {"r²SCAN+rVV10": 10.65, "r²SCAN": 10.76, "PBEsol": 11.32, "LDA": 10.84}, "static_permittivity_11": {"r²SCAN+rVV10": 9.26, "r²SCAN": 9.3, "PBEsol": 9.83, "LDA": 9.47}, "optical_permittivity_33": {"r²SCAN+rVV10": 5.57, "r²SCAN": 5.55, "PBEsol": 6.06, "LDA": 5.88}, "optical_permittivity_11": {"r²SCAN+rVV10": 5.22, "r²SCAN": 5.21, "PBEsol": 5.68, "LDA": 5.5}, "e33_C_per_m2": {"r²SCAN+rVV10": 0.52, "r²SCAN": 0.45, "PBEsol": 0.49, "LDA": 0.57}, "e31_C_per_m2": {"r²SCAN+rVV10": -0.65, "r²SCAN": -0.63, "PBEsol": -0.65, "LDA": -0.68}, "e15_C_per_m2": {"r²SCAN+rVV10": -0.41, "r²SCAN": -0.38, "PBEsol": -0.39, "LDA": -0.42}, "d33f_pm_per_V": {"r²SCAN+rVV10": 1.19, "r²SCAN": 1.04, "PBEsol": 1.19, "LDA": 1.27}, "e31f_C_per_m2": {"r²SCAN+rVV10": -0.78, "r²SCAN": -0.74, "PBEsol": -0.77, "LDA": -0.83}, "thickness_coupling_kt2_percent": {"r²SCAN+rVV10": 0.7, "r²SCAN": 0.5, "PBEsol": 0.6, "LDA": 0.7}, "C33_GPa": {"r²SCAN+rVV10": 439, "r²SCAN": 432, "PBEsol": 415, "LDA": 446}, "C11_GPa": {"r²SCAN+rVV10": 394, "r²SCAN": 391, "PBEsol": 372, "LDA": 395}, "C12_GPa": {"r²SCAN+rVV10": 166, "r²SCAN": 162, "PBEsol": 157, "LDA": 169}, "C13_GPa": {"r²SCAN+rVV10": 109, "r²SCAN": 105, "PBEsol": 104, "LDA": 113}, "C44_GPa": {"r²SCAN+rVV10": 91, "r²SCAN": 92, "PBEsol": 86, "LDA": 91}, "sound_speed_along_c_km_per_s": {"r²SCAN+rVV10": 8.49, "r²SCAN": 8.45, "PBEsol": 8.28, "LDA": 8.47}, "gap_eV": {"r²SCAN+rVV10": 2.03, "r²SCAN": 2.04, "PBEsol": 1.56, "LDA": 1.78, "HSE06": 2.98}, "lattice_constants_A": {"r²SCAN+rVV10": [3.099, 5.21], "r²SCAN": [3.106, 5.219], "PBEsol": [3.104, 5.221], "LDA": [3.075, 5.176]}, "what_explains_them_in_r²SCAN+rVV10": {"c_over_a": 1.681, "mean_u": 0.3713, "least_and_most_buckling_of_a_column_A": [0.61, 0.75], "volume_per_cation_site_A3": 21.67, "density_g_per_cm3": 6.124, "by_element": {"Ga": {"coordination": 3.9, "bond_A": 1.919, "bader_charge_e": 1.68, "born_charge_11_33_e": [2.62, 2.78], "shift_against_N_pm_per_MV_per_cm": 0.23, "shift_against_N_pm_per_percent_of_strain": 0.72}, "Zn": {"coordination": 4.0, "bond_A": 1.987, "bader_charge_e": 1.12, "born_charge_11_33_e": [1.81, 2.01], "shift_against_N_pm_per_MV_per_cm": 0.22, "shift_against_N_pm_per_percent_of_strain": 0.77}, "Si": {"coordination": 4.0, "bond_A": 1.767, "bader_charge_e": 3.15, "born_charge_11_33_e": [3.15, 3.31], "shift_against_N_pm_per_MV_per_cm": 0.13, "shift_against_N_pm_per_percent_of_strain": 0.54}, "N": {"coordination": 3.8, "bond_A": 1.904, "bader_charge_e": -1.75, "born_charge_11_33_e": [-2.6, -2.76]}}, "mean_stress_in_the_plane_GPa": -9.6, "effective_polar_frequency_11_33_per_cm": [581, 549], "ions'_part_of_the_permittivity_33": {"linear": 5.08, "between fields of ±1 MV/cm": 5.08}, "with_the_ions_clamped": {"e33_C_per_m2": -0.92, "C33_GPa": 511}, "ions'_part_of_e33_C_per_m2": {"linear": 1.44, "between strains of ±0.5%": 1.44}}}}, "changes": {"from": "GaN with Zn on 8.33% of the cation sites and Si on 8.33% of the cation sites, as a (0001) film at 0% biaxial strain", "the wurtzite phase's static permittivity along c": {"r²SCAN+rVV10": -0.23, "r²SCAN": -0.23, "PBEsol": -0.27, "LDA": -0.25, "methods_agree_on_the_sign": "yes"}, "the wurtzite phase's e33, in C/m²": {"r²SCAN+rVV10": -0.22, "r²SCAN": -0.22, "PBEsol": -0.22, "LDA": -0.21, "methods_agree_on_the_sign": "yes"}, "the wurtzite phase's d33 with its plane clamped, in pm/V": {"r²SCAN+rVV10": -0.69, "r²SCAN": -0.68, "PBEsol": -0.72, "LDA": -0.68, "methods_agree_on_the_sign": "yes"}, "the wurtzite phase's thickness coupling kt², in %": {"r²SCAN+rVV10": -0.7, "r²SCAN": -0.7, "PBEsol": -0.7, "LDA": -0.8, "methods_agree_on_the_sign": "yes"}, "the wurtzite phase's C33, in GPa": {"r²SCAN+rVV10": 44, "r²SCAN": 42, "PBEsol": 42, "LDA": 46, "methods_agree_on_the_sign": "yes"}}, "r²SCAN+rVV10_structure_of_the_wurtzite_phase": {"cell_A": [[9.297, 0.0, 0.0], [0.0, 10.735, 0.0], [0.0, 0.0, 10.42]], "fractional_positions": {"Ga": "0.9980 0.9993 0.9989; 0.1679 0.2498 0.9975; 0.0002 0.1674 0.2502; 0.1659 0.4153 0.2520; 0.0033 0.9996 0.5018; 0.1703 0.2483 0.5023; 0.9996 0.1674 0.7504; 0.1715 0.4188 0.7442; 0.0004 0.4987 0.9974; 0.1701 0.7497 0.9983; 0.9987 0.6654 0.2528; 0.1687 0.9171 0.2526; 0.0006 0.5006 0.5018; 0.1653 0.7510 0.5024; 0.0012 0.6675 0.7503; 0.1676 0.9158 0.7511; 0.3360 0.9986 0.9970; 0.5011 0.2507 0.9977; 0.3342 0.1652 0.2504; 0.4984 0.4173 0.2516; 0.4957 0.2493 0.5042; 0.3354 0.1653 0.7503; 0.3334 0.5016 0.9984; 0.4990 0.7482 0.9956; 0.5019 0.9181 0.2526; 0.5008 0.7505 0.4986; 0.4994 0.9147 0.7502; 0.8311 0.2510 0.9983; 0.6641 0.1678 0.2518; 0.6628 0.0003 0.5020; 0.8330 0.2483 0.4999; 0.6647 0.1680 0.7504; 0.8314 0.4171 0.7485; 0.6665 0.4998 0.9963; 0.8312 0.7517 0.9978; 0.8301 0.9188 0.2541; 0.6657 0.5005 0.4987; 0.8338 0.7521 0.5013; 0.6655 0.6661 0.7471; 0.8332 0.9173 0.7505", "Zn": "0.3332 0.0001 0.5047; 0.4976 0.4202 0.7486; 0.3352 0.6654 0.7478; 0.6669 0.0008 0.9998", "Si": "0.3348 0.6617 0.2515; 0.3319 0.4992 0.4967; 0.8344 0.4179 0.2509; 0.6681 0.6643 0.2526", "N": "0.9986 0.9985 0.1862; 0.1667 0.2518 0.1845; 0.0013 0.1689 0.4348; 0.1766 0.4233 0.4376; 0.0003 0.0017 0.6865; 0.1667 0.2503 0.6867; 0.9990 0.1680 0.9378; 0.1679 0.4177 0.9339; 0.9881 0.4938 0.1913; 0.1809 0.7399 0.1937; 0.9987 0.6651 0.4352; 0.1627 0.9121 0.4329; 0.9996 0.4993 0.6852; 0.1620 0.7516 0.6835; 0.0004 0.6660 0.9410; 0.1657 0.9160 0.9394; 0.3348 0.9972 0.1842; 0.4998 0.2542 0.1860; 0.3331 0.1719 0.4316; 0.4880 0.4249 0.4376; 0.3328 0.9990 0.6938; 0.4992 0.2477 0.6848; 0.3338 0.1669 0.9374; 0.4991 0.4193 0.9438; 0.3314 0.5103 0.1916; 0.5014 0.7305 0.1982; 0.3332 0.6530 0.4240; 0.5031 0.9119 0.4329; 0.3277 0.4997 0.6594; 0.5059 0.7505 0.6786; 0.3331 0.6652 0.9400; 0.4973 0.9113 0.9360; 0.6670 0.0018 0.1915; 0.8312 0.2661 0.1909; 0.6646 0.1700 0.4363; 0.8340 0.4168 0.4203; 0.6671 0.0007 0.6864; 0.8338 0.2515 0.6835; 0.6673 0.1729 0.9342; 0.8337 0.4184 0.9355; 0.6798 0.5058 0.1981; 0.8189 0.7433 0.1914; 0.6687 0.6652 0.4201; 0.8333 0.9181 0.4383; 0.6728 0.5027 0.6786; 0.8336 0.7496 0.6850; 0.6670 0.6654 0.9359; 0.8382 0.9134 0.9339"}}, "run_times": ["one phase's search with PET-MAD, and its r²SCAN+rVV10 relaxations in our DFT code, 2 runs (96 atoms): 94 to 130 s each on 8 vCPUs (AMD EPYC).", "one phase's r²SCAN+rVV10 relaxations in our DFT code as a clamped film, with starts and steps from PET-MAD (96 atoms): 147 s on 8 vCPUs (AMD EPYC).", "r²SCAN+rVV10 relaxations and responses to fields and strains, for 1 phase, in our DFT code (96 atoms): 113 s on one H100.", "the phases relaxed again in r²SCAN, in our DFT code, with steps from PET-MAD (96 atoms): 110 s on 8 vCPUs (AMD EPYC).", "r²SCAN relaxations and responses to fields and strains, for 1 phase, in our DFT code (96 atoms): 75 s on one H100.", "the phases relaxed again in PBEsol, in our DFT code, with steps from PET-MAD (96 atoms): 51 s on 8 vCPUs (AMD EPYC).", "PBEsol relaxations and responses to fields and strains, for 1 phase, in our DFT code (96 atoms): 67 s on one H100.", "the phases relaxed again in LDA, in our DFT code, with steps from PET-MAD (96 atoms): 92 s on 8 vCPUs (AMD EPYC).", "LDA relaxations and responses to fields and strains, for 1 phase, in our DFT code (96 atoms): 62 s on one H100.", "HSE06 single points in our DFT code, with a search for lower electronic states (96 atoms): 12 s on one H100."]}